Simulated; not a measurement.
{"formula": "CaAu6Al3", "space_group": "P1", "property": "relaxed structure and formation energy", "method": {"name": "r²SCAN", "program": "our DFT code", "known_error": "On alloys and other crystals with few anions or none in our tests, it missed measured formation enthalpies by 0.05 eV per atom and volumes by 1.5% on average. Its competing phases and elements may have used any of our builds. Put on one zero, their energies agreed within 0.13 meV per atom in nine of ten, but about one magnetic run in fifty ended in another state."}, "notes": ["A learned potential took the relaxation's first steps, and DFT finished it. No distortion of lower symmetry was looked for, except any that an order of spins or orbitals brings, so the crystal may be unstable against one.", "The values with spin–orbit coupling rest on a further run, with no atom moved. All the others leave it out. In our tests on six compounds, our DFT code and VASP differed by 0.01 eV per atom on average in the coupling's effect on the formation energy.", "The hull is built from a list of measured and predicted phases of these elements, in the same method. Most of those were relaxed by a learned potential and then loosely by DFT, which in a few left the potential's cell as it was.", "In our tests the cohesive energies of 22 transition metals missed by 0.4 eV per atom on average, and a compound carries its elements' errors in proportion.", "The states at the Fermi level are averaged over about 0.1 eV.", "A label such as Au1 counts that element's sites, in the structure's order.", "The formation energy is relative to fcc Ca, fcc Au and fcc Al.", "Our list of phases has no other structure of this formula, so none was compared."], "structure": {"cell": {"a": 6.136, "b": 6.138, "c": 6.107, "alpha": 106.02, "beta": 104.05, "gamma": 110.28}, "sites": [["Ca", "1a", 0, 0, 0], ["Au", "1a", 0.0323, 0.1431, 0.5341], ["Au", "1a", 0.4464, 0.6783, 0.6825], ["Au", "1a", 0.4842, 0.3488, 0.9517], ["Au", "1a", 0.5269, 0.0033, 0.1726], ["Au", "1a", 0.7646, 0.4338, 0.6397], ["Au", "1a", 0.975, 0.4988, 0.2759], ["Al", "1a", 0.1832, 0.5547, 0.9724], ["Al", "1a", 0.3527, 0.9738, 0.5126], ["Al", "1a", 0.6689, 0.7064, 0.379]], "relaxed_in": "r²SCAN", "before_relaxation": {"source": "a calculated one from the Alexandria database", "space_group": "P1", "cell": {"a": 6.136, "b": 6.188, "c": 6.246, "alpha": 106.57, "beta": 103.5, "gamma": 110.53}, "sites": [["Ca", "1a", 0, 0, 0], ["Au", "1a", 0.0295, 0.1388, 0.5296], ["Au", "1a", 0.4419, 0.6844, 0.682], ["Au", "1a", 0.4843, 0.3509, 0.9477], ["Au", "1a", 0.5278, 0.0056, 0.1688], ["Au", "1a", 0.7633, 0.4357, 0.6342], ["Au", "1a", 0.9768, 0.5027, 0.2715], ["Al", "1a", 0.1796, 0.5527, 0.9654], ["Al", "1a", 0.3592, 0.9804, 0.5099], ["Al", "1a", 0.6599, 0.7002, 0.3755]]}}, "values": {"formation_energy_eV_per_atom": -0.457, "energy_above_hull_meV_per_atom": 84, "cohesive_energy_eV_per_atom": 3.8, "band_gap_eV": 0.0, "states_at_fermi_level_per_eV_per_atom": 0.34, "unenhanced_sommerfeld_coefficient_mJ_per_K2_per_mol_of_atoms": 0.8, "density_g_per_cm3": 11.25, "volume_Å3_per_atom": 19.22, "magnetic_order": "none", "formation_energy_with_spin_orbit_eV_per_atom": -0.474, "band_gap_with_spin_orbit_eV": 0.0, "states_at_fermi_level_with_spin_orbit_per_eV_per_atom": 0.34, "dimensions_of_bonding": 3, "is_polar": true, "nearest_neighbours_Å": {"Au–Al": 2.48, "Ca–Au": 3.04}, "neighbours": {"Ca": "8 Au at 3.04 to 3.32 Å and 4 Al at 3.26 to 3.43 Å", "Au1 and Au4": "3 Al at 2.53 to 2.80 Å, 5 Au at 2.85 to 3.09 Å and 2 Ca at 3.07 to 3.32 Å", "Au2 and Au3": "3 Al at 2.48 to 2.76 Å, 5 Au at 2.83 to 3.09 Å and 1 Ca at 3.04 to 3.14 Å", "Au5": "3 Al (1 at 2.57, 1 at 2.72 and 1 at 2.80 Å), 5 Au at 2.86 to 2.90 Å and 1 Ca at 3.13 Å", "Au6": "3 Al (1 at 2.53 and 2 at 2.71 Å), 5 Au at 2.83 to 3.09 Å and 1 Ca at 3.14 Å", "Al1": "6 Au at 2.53 to 2.80 Å, 2 Al at 3.02 and 3.22 Å and 2 Ca at 3.26 and 3.28 Å", "Al2 and Al3": "6 Au at 2.48 to 2.80 Å, 2 Al at 3.02 to 3.22 Å and 1 Ca at 3.42 to 3.43 Å"}, "lowest_mixture_of_other_formulas": [{"formula": "Ca2Au9Al3", "space_group": "C2/c", "share_of_atoms": 0.7, "formation_energy_eV_per_atom": -0.598, "structure_is_from": "Alexandria"}, {"formula": "Au7Al4", "space_group": "P2_1/m", "share_of_atoms": 0.165, "formation_energy_eV_per_atom": -0.349, "structure_is_from": "our own calculations"}, {"formula": "AuAl2", "space_group": "Fm-3m", "share_of_atoms": 0.135, "formation_energy_eV_per_atom": -0.483, "structure_is_from": "the Materials Project"}], "energy_above_that_mixture_meV_per_atom": 84}, "notes_on_the_results": {"notes": ["No lower state came from starting with parallel spins."]}, "run_times": {"relaxation_and_ground_state": ["The learned potential PET-MAD, first guess at the structure, which DFT may not use (10 atoms): 15 s on 4 vCPUs (Intel Xeon).", "Our DFT code, r²SCAN single point (10 atoms, 48 k-points, spin-polarised): 26 s on 4 vCPUs (AMD EPYC).", "Our DFT code, r²SCAN single point, 4 runs (10 atoms): from 8 s (180 k-points, light settings) to 30 s (504 k-points) on 16 vCPUs, summing to 87 s.", "Our DFT code, r²SCAN relaxation, 2 runs (10 atoms, 5 steps): 21 s (210 k-points) and 40 s (504 k-points) on 16 vCPUs (AMD EPYC).", "Our DFT code, r²SCAN single point with band energies (10 atoms, 294 k-points, bands at 654 k-points): 32 s on 16 vCPUs (AMD EPYC).", "Our DFT code, r²SCAN single point with density of states (10 atoms, 120 k-points, 960-point k-mesh for the density of states): 17 s on 16 vCPUs (AMD EPYC).", "Our DFT code, r²SCAN+SOC single point with density of states (10 atoms, 120 k-points, 960-point k-mesh for the density of states): 2.0 min on 16 vCPUs (AMD EPYC).", "Together these used 87 vCPU-minutes."]}}